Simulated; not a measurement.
{"series": "addition to dangling bonds, as the face changes (reaction: SiHCl(g) → SiHCl*; crystal: Si; cover of the other sites: H)", "what_changes": "the face", "about": "These values are gathered from the members' own records, and the series may have further members that aren't given here. A pair of members is compared in the methods that have both. The methods disagree on it if two put it in opposite orders, each by more than any stated margin, and it's otherwise too close to tell if one is within that margin. Signs are counted likewise. A percentage is null where the mean size is within the margin. Agreement between methods doesn't show that they're right.", "quantities": [{"quantity": "the largest rise on the whole way from the reactants to the products, any desorption included, in eV", "methods_and_checks": [{"for": ["(001)-2×1 with rebonded SB steps, at two neighbouring rebonded atoms at a step's foot (bare Si and bare Si)", "(001)-2×1 with unrebonded SB steps, at two neighbouring atoms of a step's edge (bare Si and bare Si)"], "about": "Plane-wave PAW DFT on slabs in the DFT code, with no zero-point terms. A learned potential proposed the structures, r²SCAN+rVV10 converged them, and any other method is a single point on those. This sort of step missed our check against measurements. Against the measured activation energy of acetylene's sticking on Si(001), with zero-point terms added and the lowest of our mechanisms, r²SCAN+rVV10 was 0.50 eV too low (311% of its size). On the same structures the error was 0.48 eV (302%) in HSE06-D3(BJ), 0.41 eV (255%) in rev-vdW-DF2, 0.01 eV (6%) in RPBE. An apparent activation energy of sticking is only a rough measure of the saddle's energy from the gas. RPBE has no dispersion term, so can put a state that dispersion binds, as it does a large adsorbed molecule, far too high. The methods' agreement is therefore also counted without it."}, {"for": ["(001)-2×1, at the two atoms of one dimer (bare Si and bare Si)", "(110), at two bonded surface atoms (bare Si and bare Si)"], "about": "Plane-wave PAW DFT on slabs in the DFT code, with no zero-point terms. A learned potential proposed the structures, r²SCAN+rVV10 converged them, and any other method is a single point on those. This sort of step missed our check against measurements. Against the measured activation energy of acetylene's sticking on Si(001), with zero-point terms added and the lowest of our mechanisms, r²SCAN+rVV10 was 0.50 eV too low (311% of its size). On the same structures the error was 0.48 eV (302%) in HSE06-D3(BJ), 0.41 eV (255%) in rev-vdW-DF2, 0.01 eV (6%) in RPBE. An apparent activation energy of sticking is only a rough measure of the saddle's energy from the gas. RPBE has no dispersion term, so can put a state that dispersion binds, as it does a large adsorbed molecule, far too high. The methods' agreement is therefore also counted without it. A value “on a cluster” is a hybrid's on the slab, corrected to the named method on a cluster that is cut from it, and so isn't independent of that hybrid's."}], "members": [{"member": "(001)-2×1 with rebonded SB steps, at two neighbouring rebonded atoms at a step's foot (bare Si and bare Si)", "note": "A path with no barrier was found. The rise from the adsorbed complex is unknown."}, {"member": "(001)-2×1 with unrebonded SB steps, at two neighbouring atoms of a step's edge (bare Si and bare Si)", "note": "No saddle was found. Its own record lists a doubt.", "r²SCAN+rVV10": 0.0}, {"member": "(001)-2×1, at the two atoms of one dimer (bare Si and bare Si)", "note": "A path with no barrier was found. The rise from the adsorbed complex is unknown."}, {"member": "(110), at two bonded surface atoms (bare Si and bare Si)", "note": "No saddle was found.", "r²SCAN+rVV10": 0.0}]}, {"quantity": "the reaction energy, in eV", "methods_and_checks": [{"for": ["(001)-2×1 with rebonded SB steps, at two neighbouring rebonded atoms at a step's foot (bare Si and bare Si)", "(001)-2×1 with unrebonded SB steps, at two neighbouring atoms of a step's edge (bare Si and bare Si)"], "about": "Plane-wave PAW DFT on slabs in the DFT code, with no zero-point terms. A learned potential proposed the structures, r²SCAN+rVV10 converged them, and any other method is a single point on those. This sort of step missed our check against measurements. Against the measured activation energy of acetylene's sticking on Si(001), with zero-point terms added and the lowest of our mechanisms, r²SCAN+rVV10 was 0.50 eV too low (311% of its size). On the same structures the error was 0.48 eV (302%) in HSE06-D3(BJ), 0.41 eV (255%) in rev-vdW-DF2, 0.01 eV (6%) in RPBE. An apparent activation energy of sticking is only a rough measure of the saddle's energy from the gas. RPBE has no dispersion term, so can put a state that dispersion binds, as it does a large adsorbed molecule, far too high. The methods' agreement is therefore also counted without it."}, {"for": ["(001)-2×1, at the two atoms of one dimer (bare Si and bare Si)", "(110), at two bonded surface atoms (bare Si and bare Si)"], "about": "Plane-wave PAW DFT on slabs in the DFT code, with no zero-point terms. A learned potential proposed the structures, r²SCAN+rVV10 converged them, and any other method is a single point on those. This sort of step missed our check against measurements. Against the measured activation energy of acetylene's sticking on Si(001), with zero-point terms added and the lowest of our mechanisms, r²SCAN+rVV10 was 0.50 eV too low (311% of its size). On the same structures the error was 0.48 eV (302%) in HSE06-D3(BJ), 0.41 eV (255%) in rev-vdW-DF2, 0.01 eV (6%) in RPBE. An apparent activation energy of sticking is only a rough measure of the saddle's energy from the gas. RPBE has no dispersion term, so can put a state that dispersion binds, as it does a large adsorbed molecule, far too high. The methods' agreement is therefore also counted without it. A value “on a cluster” is a hybrid's on the slab, corrected to the named method on a cluster that is cut from it, and so isn't independent of that hybrid's."}], "members": [{"member": "(001)-2×1 with rebonded SB steps, at two neighbouring rebonded atoms at a step's foot (bare Si and bare Si)", "note": "Its own record lists a doubt.", "r²SCAN+rVV10": -3.76, "HSE06-D3(BJ)": -3.83, "rev-vdW-DF2": -3.55, "RPBE": -3.15}, {"member": "(001)-2×1 with unrebonded SB steps, at two neighbouring atoms of a step's edge (bare Si and bare Si)", "note": "Its own record lists a doubt.", "r²SCAN+rVV10": -3.62, "HSE06-D3(BJ)": -3.75, "rev-vdW-DF2": -3.41, "RPBE": -2.8}, {"member": "(001)-2×1, at the two atoms of one dimer (bare Si and bare Si)", "r²SCAN+rVV10": -3.39, "CCSD(T) on a cluster": -3.11, "HSE06-D3(BJ)": -3.37, "rev-vdW-DF2": -2.93, "RPBE": -2.53, "ωB97M-V on a cluster": -3.02}, {"member": "(110), at two bonded surface atoms (bare Si and bare Si)", "r²SCAN+rVV10": -3.09, "CCSD(T) on a cluster": -2.8, "HSE06-D3(BJ)": -3.04, "rev-vdW-DF2": -2.61, "RPBE": -2.21, "ωB97M-V on a cluster": -2.68}], "agreement": {"margin": 0.03, "all methods but RPBE and CCSD(T) on a cluster and ωB97M-V on a cluster": {"on_each_member's_sign": {"agree": 4, "disagree": 0}, "on_each_pair's_order": {"agree": 6, "disagree": 0}}, "all methods": {"on_each_member's_sign": {"agree": 4, "disagree": 0}, "on_each_pair's_order": {"agree": 6, "disagree": 0}}, "HSE06-D3(BJ) against r²SCAN+rVV10": {"on_each_member's_sign": {"agree": 4, "disagree": 0}, "on_each_pair's_order": {"agree": 6, "disagree": 0}, "mean_difference": -0.0325, "mean_absolute_difference_as_percent_of_the_mean_size": 1.9, "mean_absolute_difference_in_changes_between_members_as_percent_of_their_mean_size": 28.1}, "rev-vdW-DF2 against r²SCAN+rVV10": {"on_each_member's_sign": {"agree": 4, "disagree": 0}, "on_each_pair's_order": {"agree": 6, "disagree": 0}, "mean_difference": 0.34, "mean_absolute_difference_as_percent_of_the_mean_size": 9.8, "mean_absolute_difference_in_changes_between_members_as_percent_of_their_mean_size": 47.3}, "RPBE against r²SCAN+rVV10": {"on_each_member's_sign": {"agree": 4, "disagree": 0}, "on_each_pair's_order": {"agree": 6, "disagree": 0}, "mean_difference": 0.793, "mean_absolute_difference_as_percent_of_the_mean_size": 22.9, "mean_absolute_difference_in_changes_between_members_as_percent_of_their_mean_size": 37.9}, "CCSD(T) on a cluster against r²SCAN+rVV10": {"on_each_member's_sign": {"agree": 2, "disagree": 0}, "on_each_pair's_order": {"agree": 1, "disagree": 0}, "mean_difference": 0.285, "mean_absolute_difference_as_percent_of_the_mean_size": 8.8, "mean_absolute_difference_in_changes_between_members_as_percent_of_their_mean_size": 3.3}, "ωB97M-V on a cluster against r²SCAN+rVV10": {"on_each_member's_sign": {"agree": 2, "disagree": 0}, "on_each_pair's_order": {"agree": 1, "disagree": 0}, "mean_difference": 0.39, "mean_absolute_difference_as_percent_of_the_mean_size": 12.0, "mean_absolute_difference_in_changes_between_members_as_percent_of_their_mean_size": 13.3}}}]}